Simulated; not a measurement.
{"formula": "Ag3Sn3Se8", "space_group": "R-3m", "property": "electric field gradients and quadrupole couplings", "method": {"name": "r²SCAN+rVV10", "program": "dft", "known_error": "In our tests on 74 crystals, none a known magnet or with a U, 83 quadrupole couplings lay typically 10% from the measured ones, but small ones can be far off, and in four salts with nearly degenerate d orbitals Fe's Mössbauer splittings were mostly 1.6 to 3 times too large."}, "notes": ["The gradients are for atoms at rest. Vzz is the tensor's principal value of largest size. A site's number counts its element's sites in the structure's order.", "Spin–orbit coupling is left out, which can move the gradients at and beside Sn. In our tests it moved some heavy elements' by next to nothing, and Bi's in Bi₂Se₃ by over half.", "The gradients are those of the magnetic state, whose order, uneven filling of the orbitals or slight distortion can give a site a gradient or an asymmetry that the structure's symmetry forbids. Where it makes a site's atoms differ, the largest is given."], "caution": "Some of these results are doubtful; see the notes after them.", "values": {"sites": {"Ag1": {"Vzz_1e21_V_per_m2": -0.49, "asymmetry": 0.0, "Vzz_axis": "along c"}, "Ag2": {"Vzz_1e21_V_per_m2": 2.58, "asymmetry": 0.0, "Vzz_axis": "along c (towards a neighbouring Se)"}, "Sn": {"Vzz_1e21_V_per_m2": 5.37, "asymmetry": 0.29}, "Se1": {"Vzz_1e21_V_per_m2": -6.06, "asymmetry": 0.0}, "Se2": {"Vzz_1e21_V_per_m2": -11.5, "asymmetry": 0.9}}}, "structure": {"cell": {"a": 7.96, "c": 19.412}, "sites": [["Ag", "3a", 0, 0, 0], ["Ag", "6c", 0, 0, 0.3878], ["Sn", "9d", 0.5, 0, 0.5], ["Se", "6c", 0, 0, 0.2473], ["Se", "18h", 0.1539, 0.8461, 0.0871]], "relaxed_in": "r²SCAN+rVV10", "starting_structure": "a calculated one from the Alexandria database"}, "ground_state": {"method": "r²SCAN+rVV10", "program": "dft", "energy_above_hull_meV_per_atom": 32, "magnetic_order": "ferromagnetic", "kind_of_order_is_decided_in_this_method": false}, "notes_on_the_results": {"notes": ["By Löwdin's projections, Ag1's d orbitals hold 9.74 electrons, and dxy + dx²−y² − (dxz + dyz)/2 − dz² is +0.01, with z along the axis of Vzz; Ag2's d orbitals hold 9.84 electrons, and dxy + dx²−y² − (dxz + dyz)/2 − dz² is −0.03, with z along the axis of Vzz. These counts move charge from anions to cations, so they compare only between sites with like neighbours, and to about 0.03 electron. A positive imbalance makes Vzz more positive, but uneven p orbitals, which aren't counted, often outweigh it.", "At Sn, Se1 and Se2, a coarser mesh of k-points may change the gradient by up to a quarter, or by 0.04 × 10²¹ V/m² where it is small.", "Where the asymmetry is near 1, Vzz's sign and axis say little.", "The remaining notes are on the crystal's structure and ground state.", "The magnetic order is undecided, since a rougher run with opposed spins, which are slight within the atomic spheres, ended near or below parallel spins and wasn't followed up. DFT often gives a metal weak moments that the real one lacks, so this one's may not be real."]}, "run_times": {"this_property": ["r²SCAN+rVV10 single point with electric field gradients, 2 runs (14 atoms, spin-polarised): 63 s (7×7×7 k-mesh) and 68 s (8×8×8 k-mesh) on 16 vCPUs.", "r²SCAN+rVV10 single point (14 atoms, 7×7×7 k-mesh, spin-polarised): 58 s on 16 vCPUs (AMD EPYC).", "Together these used 50 vCPU-minutes."]}}